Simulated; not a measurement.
{"film": "amorphous In–La oxide (In:La = 5:1)", "defect": "an oxygen vacancy", "series": "Oxygen vacancies in amorphous In–La oxide (In:La = 5:1), from site to site", "method": "Plane-wave PAW DFT in our DFT code, at the one k-point (¼, ¼, ¼) and at the film's own fixed lattice. r²SCAN found the structures, with the middle of a smooth cutoff at 330 eV in the searches and then at 540 eV. HSE06, DD-PBE0 and HISS are single points at those structures, at 510 eV. DD-PBE0 has 1/ε∞ = 0.245 of exact exchange, by the film's calculated ε∞, and HISS is a double range-separated hybrid. An even number of electrons was relaxed without spin, and then tested for a lower magnetic state in r²SCAN, but in the hybrids only at saddles with a narrow gap. \"HSE06, relaxed\" is no single point, but has each structure converged again in HSE06. At each charge DFT relaxed starting structures about the site, and for a full shell that stayed there a learned potential proposed more. The lowest form at the site was taken, which needn't be the lowest in the cell. Where hops were searched, it then settled, step by step, into any lower minimum that it reaches with its electrons kept, either over less than 0.2 eV or, if that minimum is no hop away, by a way no higher than its lowest hop. Values are for the settled form unless they say otherwise. A vacancy lies at that O site of the perfect film which is left over when all O are matched to those by the least movement, so it can move while trapped electrons stay on some of the same metals. An ionised one often settles at another site, and its main level then includes that move. Annealing, which wasn't done, would let an ionised one find lower sites and the glass close up further about it, and so raise its levels. Where no other start held two electrons, some moved metals or an O by 1 to 3 Å to make room for them, and how fast such a form arises is unknown. A formation energy has the Fermi level at the conduction edge, counts O from ½O₂ and H from ½H₂ at rest, and has Kumagai and Oba's correction for a charge's images. A level (q/q′) is the Fermi level at which those charges tie. Levels are counted from the same method's conduction edge in the perfect cell, with its atoms at rest, so a negative one is in the gap and a positive one in the band. That edge is at Γ, from a 2×2×2 mesh. Electrons that spread over more than a quarter of the atoms are the band's, and give no value. Atoms' shares and charges, lengths and harmonic wavenumbers are r²SCAN's. A free energy adds the ideal gas and three modes for each atom that comes or goes, and no other change in the film's vibrations or edges. To see whether the glass itself had relaxed, each full shell's form was undone, with any missing O put back in the best of up to 25 holes. A form one hop away wasn't, and may include such a gain. It's the end of one of the lowest few hops, and others may end lower. A metal counts as bonded to O and to H within 2.65 and 2.45 Å for In and 3.2 and 2.9 Å for La. A bond to O is broken or made if it passes that by 0.15 Å on both sides. Coordinates are in Å from the O, the vacant site, the H or the middle of two H.", "film's_making": "The film is modelled by 6 cubic and periodic cells of 150 atoms, with no surface and no hydrogen of their own. They're fully oxidised (In at +3, La at +3), so no cation dopes them, and they have no carriers. A learned potential cooled each from a melt, at 30 K/ps from 1,900 to 700 K, at no pressure. Its cations began mixed at random, and cells so small can't show whether they would separate. r²SCAN relaxed the cells to zero pressure, though a cube keeps a shear stress, mostly of 1 to 2 GPa, and aged them: it put a vacancy (neutral, and +2) or a proton at each O, or a hydride beside each metal atom, relaxed, undid that and relaxed again, and kept forms that were over 0.04 eV lower with no O–O or metal–metal bond. A wider search can still find lower ones. A sputtered or ALD film isn't made so, and its structure may differ.", "known_errors": "A random sample of defects was repeated, across some tens of amorphous oxides of In or Sn with various other cations. At the same structures, 34 r²SCAN levels differed in VASP by 0.03 eV, and 70 formation energies by 0.05 (root mean squares; 2 and 4% of the gap). From each method's conduction edge, 136 levels lay on average 0.53 eV higher in r²SCAN than in the RPA with G₀W₀'s edge, and 0.38 higher in HSE06 (20 and 14% of G₀W₀'s gap). DD-PBE0's and HISS's differed from the RPA's by 2 and 4% of it (root mean squares), though their gaps are 19 and 23% wider. None of those was a one-electron level, or that of a hydroxyl's own search. The following tests are of the same methods in amorphous In–Ga–Zn oxides, and not in this film. At 34 sites r²SCAN's search was repeated with twice the effort and another seed. Of their 60 forms, 49 kept their energy within 0.05 eV. Seven came out lower, by up to 0.4 eV (about 30% of r²SCAN's gap), and four higher, by up to 0.75. Forms in five compositions were relaxed again in cells eight times as large, in r²SCAN at the lower cutoff and with no new search. Some bare vacancies then gave their electrons to the band, and fell by 0.4 to 1.5 eV (30% of r²SCAN's gap or more), so the small cell can hold forms that a film wouldn't. They were all three neutral ones whose filled level lay within 0.3 eV of the conduction edge, three of 13 from there to 0.7, and seven of nine at +1 within 0.6, but none of 13 deeper forms. With electrons kept at the defect, 39 levels moved by 0.05 eV (root mean square; 4% of that gap), and 81 formation energies by 0.06, but 20 others, in which more than five atoms move over 0.5 Å, by 0.18 (15%). Where the ionised vacancy barely stays at its site, how far it settles depends on the search. ", "lab_check": "Nothing that this method gives for defects in this film has been checked against measurements. Against six measured amorphous oxides with Sn or Mg, HSE06's gaps were on average 31% too narrow, and HISS's and DD-PBE0's 12 and 15% off (root mean squares). What follows is of the same method in oxides of In, Ga and Zn alone. We found no measured thermodynamic level or formation energy of this defect in an amorphous film, so those and their trends with composition are unchecked. In crystalline ZnO, each method makes the vacancy deep, with no stable +1 charge, as is observed. Its filled level's depth there was 32% (1.0 eV) less than its absorption peak's energy in HSE06, which misses our bar of 0.8 eV, and 9 to 11% less in DD-PBE0 and HISS. With no bar set, 53 neutral vacancies' filled levels in amorphous InGaZnO₄ were compared with the mean optical depths of states in two sorts of transistor, which were put down to vacancies only by comparison with DFT. On average HSE06's were 17 and 31% too shallow, DD-PBE0's 36 and 13% too deep, and HISS's within 15%. HSE06's gap of amorphous InGaZnO₄ is 21% under measured ones, and DD-PBE0's and HISS's are 8 to 9% over.", "cell": {"atoms": "In50 La10 O90", "side_Å": 12.73, "film's_density_g/cm³": 6.82}, "site": "cell 6, site 114 (In3La), an O that was chosen at random, apart from its cell's others, but its defect then led to a lower form of the cell, in which it needn't be a typical one", "that_O_in_the_perfect_film": {"its_metals_(and_how_many_O_each_has)": "In at 2.16 Å (5 O), In at 2.23 Å (6 O), In at 2.24 Å (5 O), La at 2.44 Å (8 O)", "Bader_charge_e": -1.33, "electron's_potential_energy_over_the_mean_at_O_eV": 0.33, "atoms_within_3.5_Å_xyz": "O 0.00 0.00 0.00; In 1.98 -0.49 -0.69; In -2.04 0.75 0.53; In -0.86 -1.85 -0.95; La 0.82 1.18 1.97; O -1.49 -0.35 2.35; O 2.11 1.57 -1.05; O -2.57 -0.67 -1.00; O 1.02 -1.96 -1.92; O -1.74 2.07 -1.16; O 2.14 -1.88 0.84; In 0.30 2.52 -1.59; O -1.25 2.58 1.46; O -0.96 -3.02 0.75; O 0.17 1.10 -3.24"}, "cell's_gap_eV": {"r²SCAN": 1.6, "HSE06": 2.49, "DD-PBE0": 3.15, "HISS": 3.35, "HSE06, relaxed": 2.57}, "calculated_static_permittivity_in_the_correction": 17.0, "charges": [{"charge": "+2", "starting_structures": "28, of which 14 went to another place or bonding", "has_settled_at_another_O_site": {"its_metals_(and_how_many_O_each_has)": "In at 2.15 Å (6 O), In at 2.28 Å (6 O), In at 2.28 Å (6 O), In at 2.38 Å (6 O), La at 2.89 Å (8 O)", "Bader_charge_e": -1.31, "electron's_potential_energy_over_the_mean_at_O_eV": 0.53}, "from_the_chosen_site_Å": 5.06, "film's_change": {"furthest_move": "O by 2.43 Å", "move_over_0.5_Å": "7 O and 1 In", "bonds_broken": "6 In–O and 2 La–O", "bonds_made": "9 In–O and 2 La–O"}, "atoms_within_3.5_Å_xyz": "O 0.81 -1.26 -1.63; O -1.55 0.88 -1.41; In 1.90 1.27 0.78; In -1.77 1.74 0.49; In 0.28 0.68 -2.45; O 1.56 1.85 -1.15; O -0.10 2.19 1.66; In 0.46 -2.78 -0.20; O 1.63 0.05 2.39; O -2.81 -0.11 1.02; La -2.45 -1.54 -0.86; O -1.27 -2.49 1.18; O 3.32 -0.21 0.08; O 1.62 -2.67 1.48", "formation_energy_eV": {"r²SCAN": 1.93, "HSE06": 1.83, "DD-PBE0": 2.44, "HISS": 2.64, "HSE06, relaxed": 1.91}, "of_which_the_images'_correction_in_r²SCAN_eV": 0.26, "formation_energy_at_the_chosen_site,_before_it_settles_eV": {"r²SCAN": 2.83, "HSE06": 2.88, "DD-PBE0": 3.48, "HISS": 3.82, "HSE06, relaxed": 2.92}}, {"charge": "+1", "starting_structures": "4, of which 4 gave electrons to the conduction band", "no_form": "r²SCAN found none here, and the hybrids weren't tried."}, {"charge": "0", "starting_structures": "40, of which 24 gave electrons to the conduction band", "trapped_electrons": {"of_the_highest_filled_level": "In with 3 O has 26% (and gains 0.85 e)"}, "film's_change": {"furthest_move": "O by 1.28 Å", "move_over_0.5_Å": "2 O and 1 In", "bonds_broken": "2 In–O", "bonds_made": "2 In–O"}, "atoms_within_3.5_Å_xyz": "In -0.51 -1.29 -0.45; In 2.10 -0.41 -0.70; O 1.68 1.67 -0.43; In -2.24 0.85 0.60; La 0.80 1.31 1.98; O -1.49 -0.34 2.25; O -2.52 -0.67 -0.94; O 1.05 -1.99 -1.89; O -1.77 2.07 -1.09; O 2.17 -1.78 0.87; In 0.23 2.68 -1.59; O -0.95 -2.95 0.69; O -1.27 2.58 1.51; O 0.19 1.12 -3.13", "trapped_electrons'_Kohn–Sham_level_eV": {"r²SCAN": -0.25, "HSE06": -0.65, "DD-PBE0": -1.27, "HISS": -1.02, "HSE06, relaxed": -0.78}, "formation_energy_eV": {"r²SCAN": 4.26, "HSE06": 4.03, "DD-PBE0": 4.05, "HISS": 4.56, "HSE06, relaxed": 4.02}}], "level_(+2/0)_from_the_conduction_edge_eV": {"r²SCAN": 1.17, "HSE06": 1.1, "DD-PBE0": 0.8, "HISS": 0.96, "HSE06, relaxed": 1.06}, "stable_charge_at_the_conduction_edge,_before_any_hop": {"r²SCAN": "+2", "HSE06": "+2", "DD-PBE0": "+2", "HISS": "+2", "HSE06, relaxed": "+2"}, "those_methods_agree_on_it": true, "levels_with_every_charge_at_the_chosen_site_eV": {"(+2/0)": {"r²SCAN": 0.72, "HSE06": 0.57, "DD-PBE0": 0.28, "HISS": 0.37, "HSE06, relaxed": 0.55}}, "notes": ["Adding this defect and undoing it lowered the cell by 0.27 eV in r²SCAN, so the search began again from the lower cell, in which the chosen O may have moved, and all values are counted from that.", "At charge +2, the film doesn't go back once the defect is undone, but in r²SCAN stays 0.31 eV over where it began.", "At charge 0, in r²SCAN, the highest filled level lies over the conduction edge or within 0.3 eV of it, so in a larger cell the band may take its electrons.", "At charge 0, r²SCAN's search found a way under 0.2 eV high on which it gives electrons to the conduction band.", "At charge +2, a plain relaxation, as the O left it, took the vacancy to another site, and lower than its form at the chosen site settled, so it settled from there instead."], "note_on_the_runs": "A run of rough relaxations has up to four, with the time of all and the steps of the longest.", "run_times": ["rough r²SCAN relaxations of a search, in our DFT code, 88 runs (149 to 150 atoms): 63 to 3,183 s each on 4 vCPUs (AMD EPYC, Intel Xeon).", "relaxations with a learned potential, and not DFT, 5 runs (149 atoms): 3 to 6 s each on one shared H100.", "r²SCAN relaxation and single point, in our DFT code, 8 runs (149 to 150 atoms): 155 to 976 s each on 8 vCPUs (AMD EPYC, Intel Xeon).", "single points in HSE06, DD-PBE0, HISS, with the search for lower states, in our DFT code, 4 runs (149 to 150 atoms): 37 to 46 s each on one H100.", "HSE06 relaxation and single point, in our DFT code, 4 runs (149 to 150 atoms): 22 to 27 s each on one H100.", "the molecule O₂ in each method, in our DFT code (2 atoms): 634 s on 8 vCPUs (Intel Xeon).", "r²SCAN force constants by finite differences, in our DFT code (150 atoms): 274 s on 8 vCPUs (Intel Xeon).", "single points in r²SCAN, HSE06, DD-PBE0, HISS, with the search for lower states, in our DFT code (150 atoms): 143 s on one H100.", "single points in HSE06, with the search for lower states, in our DFT code (150 atoms): 37 s on one H100."]}